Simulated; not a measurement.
{"formula": "Mg3HfRh4", "space_group": "P4/mmm", "property": "surface energy and work function", "of": {"face": "(1 0 0)", "terminations": ["Mg2Rh2, with MgHfRh2 at 2.21 Å beneath it as cut", "MgHfRh2, with Mg2Rh2 at 2.21 Å beneath it as cut"]}, "method": {"name": "r²SCAN on a slab", "program": "dft", "known_error": "In our r²SCAN tests, work functions were 0.2 eV too low on average and up to 0.7 (37 faces of 16 crystals), and five elements' mean surface energies within 21% of measurement; compounds' are untested."}, "notes": ["The surface stress is rough: in our test on one face of a metal, it went from 0.8 to 1.9 N/m with the mesh and the thickness.", "The slab's two sides differ, so its energy and stress are their means, and any pair of numbers is in the order of the terminations.", "The slab is bare and stoichiometric. A learned potential (PET-OMat) chose its cut and starting positions, from which r²SCAN relaxed it, with its middle held. A reconstruction may have been missed, and no other thickness was tried.", "The values leave out spin–orbit coupling."], "values": {"mean_surface_energy_J_per_m2": 1.87, "work_function_eV": [4.12, 4.32], "mean_tensile_surface_stress_averaged_over_directions_N_per_m": 1.5, "outer_atoms_move_out_from_slab_middle_A": [{"Mg": {"least": 0.02, "greatest": 0.13}, "Rh": -0.14}, {"Mg": 0.16, "Hf": -0.1, "Rh": -0.08}]}, "structure": {"cell": {"a": 4.418, "c": 6.264}, "sites": [["Mg", "1a", 0, 0, 0], ["Mg", "1b", 0, 0, 0.5], ["Mg", "1c", 0.5, 0.5, 0], ["Hf", "1d", 0.5, 0.5, 0.5], ["Rh", "4i", 0, 0.5, 0.2496]], "relaxed_in": "r²SCAN", "starting_structure": "a calculated one from the Open Quantum Materials Database", "slab": {"atoms": 24, "thickness_A": 13.3, "surface_cell": {"a": 4.42, "b": 6.26, "gamma": 90.0}}}, "ground_state": {"method": "r²SCAN", "program": "dft", "energy_above_hull_meV_per_atom": 0, "magnetic_order": "none"}, "notes_on_the_results": {"notes": ["The cut breaks 21.7 Mg–Rh (2.71 Å), 14.5 Rh–Rh (3.12 Å), 7.2 Hf–Rh (2.71 Å), 7.2 Mg–Hf (3.12 Å) and 7.2 Mg–Mg (3.12 Å) bonds per nm², for the two new faces together."]}, "run_times": {"this_property": ["The learned potential PET-OMat, first guess at the structure, which DFT may not use (8 atoms): 10 s on 4 vCPUs (Intel Xeon).", "The learned potential PET-OMat, screening and relaxations of candidate slabs, 4 runs (at most 112 atoms): from 22 s (1 face) to 2.7 min (13 faces) on 16 vCPUs, summing to 4.3 min.", "r²SCAN relaxation in a fixed cell, 5 runs (cell with vacuum): from 23 s (16 atoms, 81 k-points, 4 steps) to 2.9 min (48 atoms, 25 k-points, 6 steps) on 16 vCPUs (Intel Xeon), summing to 6.0 min.", "r²SCAN single point, 4 runs: from 22 s (8 atoms, 1,859 k-points) to 90 s (8 atoms, 1,872 k-points) on 4 vCPUs (Intel Xeon), summing to 3.5 min.", "r²SCAN single point, 5 runs: from 51 s (24 atoms, 117 k-points, cell with vacuum) to 2.4 min (48 atoms, 56 k-points, cell with vacuum) on 16 vCPUs (Intel Xeon), summing to 7.6 min.", "Together these used 5.0 vCPU-hours.", "These runs were for 5 cuts of its faces together."]}}